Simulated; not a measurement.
{"formula": "RbTlO2", "space_group": "R-3m", "property": "Bader charges", "method": {"name": "r²SCAN, with Bader's analysis of the density", "program": "our DFT code", "known_error": "In our tests on over 100 crystals, our DFT code's and VASP's mean charges of an element differed by 0.01 e in the median, and by about 0.3 e at most, in perchlorates, where our DFT code's match a calculation with all the electrons."}, "notes": ["A Bader charge is not an oxidation state: in a salt it's usually smaller, and in an alloy it also counts how the atoms share the space.", "Our own script averages the atoms' charges, and gives any maximum of the density on a bond between two like atoms of a non-metal or metalloid to those atoms.", "The values leave out spin–orbit coupling.", "The remaining notes are on the crystal's structure and ground state.", "The gap in r²SCAN is typically 20 to 30% too narrow, by our tests."], "values": {"mean_charges_e": {"Rb": 0.83, "Tl": 1.5, "O": -1.16}, "mean_basin_volumes_Å3": {"Rb": 22.3, "Tl": 16.6, "O": 14.1}}, "structure": {"cell": {"a": 3.484, "c": 19.192}, "sites": [["Rb", "3a", 0, 0, 0], ["Tl", "3b", 0, 0, 0.5], ["O", "6c", 0, 0, 0.2281]], "relaxed_in": "r²SCAN", "starting_structure": "a calculated one from the Materials Project"}, "ground_state": {"method": "r²SCAN", "program": "our DFT code", "energy_above_hull_meV_per_atom": 0, "magnetic_order": "none"}, "run_times": {"this_property": ["Our DFT code, r²SCAN single point with Bader charges (4 atoms, 578 k-points): 11 s on 4 vCPUs (Intel Xeon)."]}}